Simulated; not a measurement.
{"material": "amorphous SiO₂/largely crystalline HfO₂ with an oxide layer of 75% Ba and 25% Ti", "family": "dipole layers between amorphous silica and largely crystalline hafnia", "design": {"dopant": "Ba", "codopant": "Ti", "share": 25}, "added_cations_1e14_per_cm2": {"Ba": 5.44, "Ti": 1.81}, "method": "Learned potentials made this structure. NEP89 quenched the two films, and PET-MAD relaxed them, and then, with every mass set to 25 u, melted the middle of the stack at 5000 K, held it at 3200 K for 4.5 ps, cooled it to 1400 K in 9 ps and then to 100 K, and relaxed it. r²SCAN at 500 eV (PAW, Γ point, dipole correction) then relaxed it for up to 12 steps, towards 0.12 eV/Å. Atoms tagged 0 stayed where the potentials put them, and those tagged 2 moved as one body. The undoped stacks' and crystalline oxides' values were calculated beforehand in the DFT code, with the same PAW files. A threshold shift is the vacuum step of a blank, which is the same stack with a layer of HfO₂, less this stack's.", "check_against_measurements": "This method missed its check: for six elements, differences between mean shifts were 0.32 V off, where 0.25 was allowed and predicting no change gives 0.44. That supports a large change's direction, and not its size. The other quantities are unchecked. No measured shift was compared for Ba. Measured with Ti alone, in other stacks: about +0.25 V for 1 nm of its oxide (Maeng et al., Applied Physics Letters 96, 082905, 2010).", "limits": "There is no silicon channel, gate metal or fixed charge, and the layer was put at the interface by hand. The potentials have no explicit long-range electrostatics. PET-MAD's energies favour large dipoles more than r²SCAN's do, so it probably exaggerates differences between layers. The slab's free faces can set its gap. The melt's height is fixed by an assumed volume for each oxide, which the added thickness mostly repeats.", "note": "This is one small glass. Its step scatters from glass to glass by 0.6 to 1.2 V, depending on the layer, so only the mean of many is a prediction. A state's shares are as the DFT code divides it among the atoms, and another division would give other shares.", "zero_of_the_shifts": "The blank only adds HfO₂ to HfO₂, which should shift nothing, yet its vacuum step lies 0.26 ± 0.05 V from that of the stack with no layer, for an unknown cause. So the zero of these shifts is unsure by about that much, and those from the blank were mostly more negative than the measured ones.", "threshold_shift_of_all_cells_V": {"mean": -1.033, "standard_error": 0.081, "cells": 127, "mean_from_the_stack_with_no_layer": -0.768}, "r2SCAN": {"vacuum_step_hafnia_less_silica_eV": -0.412, "slab_gap_eV": 3.339, "highest_filled_state_shares": {"O": 0.95, "Si": 0.0, "Hf": 0.05, "Ba": 0.0, "Ti": 0.0}, "lowest_empty_state_shares": {"O": 0.28, "Si": 0.0, "Hf": 0.09, "Ba": 0.02, "Ti": 0.61}, "threshold_shift_V": -1.364, "largest_force_left_eV_per_angstrom": 0.07, "dopants": {"Ba": {"effective_coordination_number": 5.61, "oxygen_bond_angstrom": 2.693, "share_of_its_oxygens_on_Si": 0.52, "share_of_its_oxygens_on_Hf": 0.58}, "Ti": {"effective_coordination_number": 3.85, "oxygen_bond_angstrom": 1.81, "share_of_its_oxygens_on_Si": 0.12, "share_of_its_oxygens_on_Hf": 0.75}}, "Si_O_Si_bridges": 43, "oxygens_on_one_Si": 10, "O_O_bonds": 0}, "structure_from_the_learned_potentials": {"cell_angstrom": [10.5, 10.5, 30.0], "elements": "O O Si O Si Si Si O O O O Si O O O O O O O Si O Si O Si O Si Si O O Si O Si O O O O O Si O O Si O Si Si O O Si O O O O Si Si O O O Si O Si O O O O O O O O Si O Si Si O O O O O Hf O O Hf Hf Hf O O Hf O O O O O Hf O O Hf Hf Hf Hf O O O O O Hf O Hf O O O Hf O O O O O O O Hf Hf Hf Hf Hf O Hf Hf O O O O O O Hf O O Hf O O O Hf O O Hf O O O Ba O O Ba O Ba Ba Ba O Ti O O O O Ba O O Ti", "tags": "101011100100100101101010100100100100001110111010000001001110011101100010112121111111211222211212121111211221211222221111112121111111211112211111111111111111111111", "positions_angstrom": [[3.743, 1.257, 10.016], [4.858, 1.587, 7.669], [4.946, 6.817, 9.561], [4.294, 5.002, 6.747], [0.759, 3.502, 11.171], [2.482, 1.143, 11.023], [2.026, 2.286, 13.656], [9.667, 4.363, 6.151], [8.791, 8.791, 8.295], [1.424, 2.219, 10.438], [9.619, 6.216, 7.815], [8.195, 3.984, 6.772], [4.087, 5.88, 10.584], [8.882, 0.385, 5.2], [7.023, 5.058, 6.416], [9.795, 3.742, 10.601], [2.601, 3.229, 5.935], [1.502, 1.224, 14.691], [7.524, 2.34, 10.38], [2.325, 1.642, 6.036], [4.922, 9.551, 18.289], [7.65, 1.052, 6.046], [2.514, 8.89, 13.323], [9.894, 7.629, 8.551], [7.278, 8.391, 14.995], [5.708, 5.776, 7.004], [1.197, 8.036, 6.275], [0.064, 8.782, 12.266], [0.794, 8.129, 7.873], [0.125, 5.529, 6.721], [5.69, 7.922, 10.536], [8.999, 10.402, 8.3], [2.305, 1.253, 7.639], [1.673, 4.85, 11.165], [0.942, 1.291, 5.294], [7.701, 0.554, 7.598], [5.988, 5.991, 8.591], [3.509, 1.893, 8.546], [6.774, 10.4, 10.577], [8.026, 8.291, 11.614], [2.725, 6.085, 11.472], [0.524, 9.231, 5.423], [6.602, 8.996, 11.346], [6.163, 9.495, 14.533], [3.021, 6.14, 13.047], [8.339, 3.732, 8.369], [1.68, 8.826, 11.97], [3.242, 3.494, 8.556], [4.696, 9.592, 7.112], [5.389, 7.23, 6.342], [7.774, 2.646, 5.993], [4.857, 0.524, 6.411], [4.173, 8.086, 7.02], [9.452, 6.395, 12.553], [3.883, 7.493, 8.513], [3.593, 0.827, 5.427], [8.224, 3.8, 10.02], [7.297, 4.097, 17.544], [9.538, 7.671, 11.627], [1.544, 5.079, 7.381], [6.196, 0.616, 5.512], [8.39, 0.929, 12.377], [0.784, 2.985, 12.77], [9.998, 7.363, 10.121], [0.556, 6.672, 5.654], [9.262, 0.399, 9.814], [2.079, 7.527, 11.067], [10.387, 0.167, 5.78], [2.803, 8.039, 6.159], [2.924, 4.26, 7.15], [8.101, 0.895, 10.824], [10.269, 0.291, 7.39], [4.812, 2.758, 21.868], [8.482, 0.829, 21.965], [5.972, 4.468, 22.976], [1.166, 6.323, 18.202], [1.698, 6.214, 23.953], [4.91, 6.288, 21.546], [0.184, 7.713, 20.462], [1.506, 6.1, 20.224], [6.536, 5.467, 18.802], [5.825, 0.601, 19.235], [1.596, 6.972, 15.304], [8.364, 8.053, 21.984], [9.383, 0.965, 23.731], [5.15, 1.89, 17.718], [3.996, 1.291, 19.955], [5.971, 0.967, 22.983], [8.169, 2.715, 24.078], [3.027, 7.966, 23.914], [6.86, 6.22, 22.358], [2.865, 3.475, 14.366], [4.854, 6.183, 14.902], [1.698, 9.711, 23.957], [3.96, 8.001, 22.08], [6.861, 2.716, 22.358], [3.887, 3.18, 18.924], [8.167, 6.21, 24.073], [9.684, 9.671, 19.292], [5.891, 3.252, 15.017], [6.9, 1.864, 20.43], [3.192, 8.081, 16.721], [9.384, 4.466, 23.718], [8.878, 6.044, 15.607], [4.337, 4.366, 15.404], [3.023, 0.963, 23.904], [10.446, 2.707, 23.015], [1.915, 10.162, 11.077], [6.861, 9.717, 22.361], [8.262, 4.368, 22.06], [2.437, 6.304, 22.092], [8.166, 9.711, 24.084], [10.445, 6.213, 23.017], [10.445, 9.711, 23.026], [5.97, 7.967, 22.985], [0.658, 4.46, 24.791], [4.007, 4.544, 22.097], [3.979, 0.986, 22.088], [3.386, 7.579, 14.611], [0.997, 2.81, 20.379], [7.073, 2.311, 16.599], [9.657, 2.591, 19.389], [9.383, 7.966, 23.727], [8.614, 8.065, 19.939], [3.025, 4.467, 23.903], [3.802, 4.249, 17.219], [8.114, 7.208, 18.074], [2.403, 9.681, 21.982], [7.566, 0.939, 18.093], [7.42, 6.35, 20.369], [1.158, 7.872, 17.052], [4.929, 9.735, 21.453], [0.657, 0.966, 24.8], [8.804, 0.946, 19.904], [6.626, 0.495, 14.931], [1.914, 2.616, 18.639], [2.878, 4.472, 20.27], [1.696, 2.712, 23.951], [0.656, 7.96, 24.798], [7.249, 9.619, 20.233], [1.13, 9.518, 20.2], [0.492, 0.837, 20.655], [9.93, 8.614, 16.294], [2.32, 2.582, 22.031], [6.968, 6.021, 13.018], [1.756, 9.423, 18.297], [8.849, 2.421, 15.855], [0.362, 5.247, 14.117], [4.664, 9.186, 14.991], [3.186, 0.46, 16.633], [9.991, 4.144, 17.533], [5.887, 1.837, 12.771], [6.018, 9.328, 12.839], [4.002, 8.059, 18.41], [3.03, 1.645, 12.487], [5.168, 6.747, 18.214], [5.418, 4.22, 19.734], [0.238, 4.684, 20.379], [9.532, 0.319, 14.553], [3.043, 7.871, 20.059], [7.397, 4.862, 10.846], [8.426, 7.573, 16.274]]}, "structure_after_r2SCAN": {"cell_angstrom": [10.5, 10.5, 30.0], "elements": "O O Si O Si Si Si O O O O Si O O O O O O O Si O Si O Si O Si Si O O Si O Si O O O O O Si O O Si O Si Si O O Si O O O O Si Si O O O Si O Si O O O O O O O O Si O Si Si O O O O O Hf O O Hf Hf Hf O O Hf O O O O O Hf O O Hf Hf Hf Hf O O O O O Hf O Hf O O O Hf O O O O O O O Hf Hf Hf Hf Hf O Hf Hf O O O O O O Hf O O Hf O O O Hf O O Hf O O O Ba O O Ba O Ba Ba Ba O Ti O O O O Ba O O Ti", "tags": "101011100100100101101010100100100100001110111010000001001110011101100010112121111111211222211212121111211221211222221111112121111111211112211111111111111111111111", "positions_angstrom": [[3.687, 1.216, 10.003], [4.858, 1.587, 7.669], [4.895, 6.743, 9.566], [4.294, 5.002, 6.747], [0.646, 3.324, 11.076], [2.355, 0.965, 10.906], [1.824, 2.058, 13.561], [9.667, 4.363, 6.151], [8.791, 8.791, 8.295], [1.29, 2.036, 10.326], [9.619, 6.216, 7.815], [8.195, 3.984, 6.772], [3.996, 5.764, 10.509], [8.882, 0.385, 5.2], [7.023, 5.058, 6.416], [9.667, 3.589, 10.579], [2.601, 3.229, 5.935], [1.24, 1.007, 14.574], [7.385, 2.216, 10.252], [2.325, 1.642, 6.036], [4.633, 9.273, 18.122], [7.65, 1.052, 6.046], [2.547, 8.743, 13.086], [9.894, 7.629, 8.551], [7.026, 8.272, 14.926], [5.708, 5.776, 7.004], [1.197, 8.036, 6.275], [0.023, 8.676, 12.22], [0.794, 8.129, 7.873], [0.125, 5.529, 6.721], [5.627, 7.79, 10.592], [8.999, 10.402, 8.3], [2.305, 1.253, 7.639], [1.592, 4.643, 11.004], [0.942, 1.291, 5.294], [7.701, 0.554, 7.598], [5.988, 5.991, 8.591], [3.509, 1.893, 8.546], [6.745, 10.233, 10.5], [7.947, 8.195, 11.735], [2.593, 5.9, 11.364], [0.524, 9.231, 5.423], [6.536, 8.887, 11.362], [5.92, 9.385, 14.476], [2.815, 5.927, 12.95], [8.339, 3.732, 8.369], [1.618, 8.662, 11.803], [3.242, 3.494, 8.556], [4.696, 9.592, 7.112], [5.389, 7.23, 6.342], [7.774, 2.646, 5.993], [4.857, 0.524, 6.411], [4.173, 8.086, 7.02], [9.415, 6.25, 12.5], [3.883, 7.493, 8.513], [3.593, 0.827, 5.427], [8.112, 3.686, 10.004], [6.988, 3.816, 17.395], [9.46, 7.566, 11.638], [1.544, 5.079, 7.381], [6.196, 0.616, 5.512], [8.217, 0.878, 12.333], [0.642, 2.811, 12.659], [9.876, 7.325, 10.109], [0.556, 6.672, 5.654], [9.232, 0.378, 9.822], [1.933, 7.325, 10.927], [10.387, 0.167, 5.78], [2.803, 8.039, 6.159], [2.924, 4.26, 7.15], [7.995, 0.808, 10.773], [10.269, 0.291, 7.39], [4.472, 2.456, 21.686], [8.143, 0.522, 21.786], [5.621, 4.165, 22.798], [0.869, 6.04, 17.971], [1.346, 5.911, 23.775], [4.561, 5.987, 21.374], [-0.146, 7.396, 20.279], [1.201, 5.811, 20.023], [6.231, 5.166, 18.65], [5.53, 0.322, 19.06], [1.299, 6.962, 15.041], [8.017, 7.761, 21.81], [9.031, 0.663, 23.553], [4.869, 1.625, 17.541], [3.696, 1.011, 19.761], [5.619, 0.665, 22.806], [7.817, 2.412, 23.9], [2.676, 7.663, 23.737], [6.509, 5.917, 22.18], [2.67, 3.234, 14.28], [4.649, 6.037, 14.79], [1.346, 9.409, 23.779], [3.618, 7.697, 21.917], [6.51, 2.414, 22.181], [3.61, 2.914, 18.747], [7.815, 5.907, 23.896], [9.36, 9.38, 19.158], [5.689, 3.117, 14.832], [6.592, 1.583, 20.248], [2.929, 7.81, 16.593], [9.033, 4.163, 23.54], [8.538, 5.846, 15.37], [4.138, 4.197, 15.252], [2.672, 0.661, 23.726], [10.095, 2.405, 22.837], [1.848, 9.96, 10.837], [6.51, 9.415, 22.184], [7.914, 4.064, 21.876], [2.089, 6.002, 21.906], [7.815, 9.409, 23.906], [10.094, 5.91, 22.84], [10.093, 9.409, 22.848], [5.619, 7.665, 22.807], [0.306, 4.158, 24.613], [3.662, 4.239, 21.933], [3.637, 0.691, 21.918], [3.189, 7.427, 14.489], [0.71, 2.522, 20.162], [6.796, 2.026, 16.428], [9.369, 2.291, 19.2], [9.031, 7.663, 23.549], [8.296, 7.768, 19.787], [2.674, 4.165, 23.725], [3.61, 4.025, 17.061], [7.872, 6.868, 17.928], [2.055, 9.368, 21.803], [7.28, 0.647, 17.919], [7.091, 6.066, 20.207], [0.885, 7.639, 16.899], [4.581, 9.432, 21.279], [0.306, 0.663, 24.622], [8.493, 0.664, 19.73], [6.366, 0.385, 14.881], [1.642, 2.332, 18.422], [2.547, 4.166, 20.081], [1.345, 2.41, 23.773], [0.305, 7.657, 24.62], [6.915, 9.328, 20.053], [0.793, 9.228, 20.043], [0.198, 0.559, 20.474], [9.63, 8.362, 16.197], [1.985, 2.295, 21.85], [6.915, 5.82, 13.106], [1.417, 9.178, 18.139], [8.588, 2.188, 15.728], [0.201, 5.008, 14.092], [4.435, 9.038, 14.933], [2.857, 0.247, 16.57], [9.616, 3.938, 17.428], [5.688, 1.736, 12.619], [5.86, 9.31, 12.785], [3.747, 7.766, 18.261], [2.826, 1.393, 12.414], [4.92, 6.473, 18.016], [5.106, 3.954, 19.602], [-0.08, 4.402, 20.143], [9.295, 0.076, 14.5], [2.73, 7.563, 19.864], [7.266, 4.7, 10.869], [8.135, 7.345, 16.162]]}, "run_times": ["melt and quench of 2 cells with the learned potential PET-MAD, 64 runs (162 atoms): 2,388 to 5,431 s each on 4 vCPUs (AMD EPYC, Intel Xeon).", "r²SCAN relaxation, 127 runs (162 atoms): 102 to 823 s each on 16 vCPUs (AMD EPYC, Intel Xeon).", "HSE06 single point, 4 runs (162 atoms): 502 to 1,070 s each on 16 vCPUs (AMD EPYC, Intel Xeon)."]}